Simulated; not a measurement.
{"formula": "MnGaMoO6", "space_group": "P4_2nm", "property": "orbital make-up of the electronic states", "method": {"name": "r²SCAN+U (U = 1.7 eV on Mn and 2.7 eV on Mo), with Löwdin's projections of the states", "program": "our DFT code", "known_error": "In our tests on eleven compounds of Cr to Ni, VASP's U, which acts on other orbitals than our DFT code's, gave the d states 1 to 9 points more of the valence edge, in one made the lowest empty state another band's, and moved the d states' centre up by up to 0.4 eV and the anion's p down by up to 0.6 in the five where those were compared, while another choice of orbitals often changes a share by 10 to 60% of itself."}, "notes": ["Our DFT code projects the states on free atoms' orbitals, made orthogonal by Löwdin's method, and our own script averages over energy, so counts and shares are approximate.", "A shell's centre is the mean energy of the middle 80% of its filled states, over all its element's atoms, and its marks are the means around their 10% and 90% points. Its count includes its share of the bonds, so a formally empty shell has one too.", "What a shell has below the lowest energy that is counted, as in the 2s bands of N, O and F, is left out, so its count can be short.", "Energies are from the valence-band top, and states are counted down to −12 eV, or −17 for Ga 4s. A shell may have gaps between its marks, so its centre is a mean and needn't be a level. Weight in a distant band can pull a mark far out, and the centre too.", "The U lowers the filled states of the shell that it acts on and raises the empty ones, so these figures depend on its size.", "The shares of the highest filled and the lowest empty state are means over any states that are degenerate with them. Those within 0.3 eV can differ, since a flatter band nearby can outweigh that state.", "The rest of the states lies in shells that aren't named, such as most elements' outer s, or in no orbital, as between the atoms. Most metals' empty p shells aren't projected on, so their neighbours' counts and shares take in part of that weight.", "The remaining notes are on the crystal's structure and ground state.", "The gap in r²SCAN+U may be too narrow, but a U on Mo or W can also open a gap in a crystal that is really a metal.", "r²SCAN+U can choose the wrong magnetic order, or give one to a crystal that really has none."], "caution": "The crystal's structure or ground state is in some doubt; see the notes after the results.", "structure": {"cell": {"a": 4.508, "c": 8.978}, "sites": [["Mn", "2a", 0, 0, 0], ["Ga", "2a", 0, 0, 0.334], ["Mo", "2a", 0, 0, 0.6672], ["O", "4c", 0.1918, 0.1918, 0.8383], ["O", "4c", 0.1959, 0.1959, 0.1632], ["O", "4c", 0.2002, 0.2002, 0.4995]], "relaxed_in": "r²SCAN+U (U = 1.7 eV on Mn and 2.7 eV on Mo)", "starting_structure": "a calculated one from the Alexandria database"}, "values": {"filled_shells": {"Mn 3d": {"electrons_per_atom": 4.7, "centre_eV": -4.83, "lower_mark_eV": -6.7, "upper_mark_eV": -2.3}, "Ga 4s": {"electrons_per_atom": 0.5, "centre_eV": -6.92, "lower_mark_eV": -8.1, "upper_mark_eV": -3.3}, "Ga 4p": {"electrons_per_atom": 0.7, "centre_eV": -5.15, "lower_mark_eV": -7.0, "upper_mark_eV": -2.6}, "Mo 4d": {"electrons_per_atom": 3.4, "centre_eV": -4.49, "lower_mark_eV": -7.1, "upper_mark_eV": -0.9}, "O 2p": {"electrons_per_atom": 4.9, "centre_eV": -3.71, "lower_mark_eV": -6.6, "upper_mark_eV": -1.6}}, "shares_within_0.3_eV_of_the_valence_band_top_percent": {"Mo 4d": 50, "O 2p": 41, "Mn 3d": 3, "Ga 4p": 1, "Ga 4s": 1, "the rest": 4}, "shares_within_0.3_eV_of_the_conduction_band_bottom_percent": {"Mn 3d": 36, "O 2p": 35, "Mo 4d": 21, "Ga 4s": 1, "Ga 4p": 1, "the rest": 7}, "shares_of_the_highest_filled_state_percent": {"Mo 4d": 49, "O 2p": 44, "Mn 3d": 1, "Ga 4p": 1, "the rest": 4}, "shares_of_the_lowest_empty_state_percent": {"O 2p": 32, "Mo 4d": 32, "Mn 3d": 28, "Ga 4s": 2, "Ga 4p": 1, "the rest": 5}, "other_spins_edge_below_the_valence_band_top_eV": 0.73, "other_spins_edge_above_the_conduction_band_bottom_eV": 0.72, "top_and_bottom_have_opposite_spins": false}, "ground_state": {"method": "r²SCAN+U", "program": "our DFT code", "energy_above_hull_meV_per_atom": 39, "magnetic_order": "ferromagnetic"}, "notes_on_the_results": {"notes": ["The remaining notes are on the crystal's structure and ground state.", "The gap depends on the magnetic order: on the k-points of the final runs in r²SCAN+U, an order with opposed spins at +1.6 meV per Mn or Mo atom has a gap about 0.5 eV wider than the given order's.", "The electrons with a U may settle in several states, and this is the lowest that a search found in this cell."]}, "run_times": {"this_property": ["Our DFT code, r²SCAN+U single point with density of states (18 atoms, 196 k-points, 1,008-point k-mesh for the density of states, spin-polarised): 69 s on 16 vCPUs (AMD EPYC)."]}}